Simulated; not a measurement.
{"formula": "CsNa2Cd2F7", "space_group": "I4/mmm", "property": "spin–orbit splittings at the band edges", "method": {"name": "r²SCAN with spin–orbit coupling", "program": "dft", "known_error": "In our tests on 11 semiconductors with no atom heavier than tellurium, r²SCAN's split-off energies were typically 5% under the measured ones (in Carrier and Wei, arXiv:cond-mat/0403409), while its gaps are usually too narrow, and its spin splittings have had only one test against measurement (Sakano et al., arXiv:1205.3005)."}, "notes": ["The bands, and so the gap, were made self-consistent with spin–orbit coupling, with no atom moved.", "The crystal has an inversion, which with time reversal keeps every level twofold, so no band's spins are split.", "Coordinates of k are in the reciprocal axes of the conventional cell.", "The remaining notes are on the crystal's structure and ground state.", "The gap of a halide in r²SCAN is typically 25 to 35% too narrow, by our tests."], "structure": {"cell": {"a": 4.492, "c": 18.754}, "sites": [["Cs", "2a", 0, 0, 0], ["Na", "4d", 0, 0.5, 0.25], ["Cd", "4e", 0, 0, 0.3826], ["F", "2b", 0, 0, 0.5], ["F", "4e", 0, 0, 0.2646], ["F", "8g", 0, 0.5, 0.1227]], "relaxed_in": "r²SCAN", "starting_structure": "a calculated one from the Alexandria database"}, "values": {"r²SCAN_gap_without_the_coupling_eV": 4.23, "r²SCAN_gap_with_the_coupling_eV": 4.22, "valence_top_at": "near k = (0.5, 0.5, 0.33)", "conduction_bottom_at": "Γ", "valence_spin_splitting_meV": 0, "valence_spin_splitting_coefficient_α_eV_Å": 0, "conduction_spin_splitting_meV": 0, "conduction_spin_splitting_coefficient_α_eV_Å": 0}, "ground_state": {"method": "r²SCAN", "program": "dft", "energy_above_hull_meV_per_atom": 21, "magnetic_order": "none"}, "notes_on_the_results": {"notes": ["Without the coupling, the valence edge at the zone-boundary point k = (0.5, 0.5, 0) has three levels within 267 meV. With it, the second pair of levels there lies under 1 meV lower than the first, and the third 267 meV lower. The closest fit to one threefold level has a split-off energy of under 1 meV. That doesn't count as a value, since unrelated levels can fit so small an energy by chance.", "Without the coupling, the conduction edge isn't a threefold level that lies clear of the other bands, so it gets no split-off energy."]}, "run_times": {"this_property": ["r²SCAN+SOC single point with band energies (12 atoms, 75 k-points, with a search for the band edges over many further k-points): 5 s on 16 vCPUs (AMD EPYC)."]}}